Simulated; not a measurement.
{"material": "amorphous SiO₂/largely crystalline HfO₂ with an oxide layer of 75% Al and 25% Eu", "family": "dipole layers between amorphous silica and largely crystalline hafnia", "design": {"dopant": "Eu", "codopant": "Al", "share": 75}, "added_cations_1e14_per_cm2": {"Al": 5.44, "Eu": 1.81}, "method": "Learned potentials made this structure. NEP89 quenched the two films, and PET-MAD relaxed them, and then, with every mass set to 25 u, melted the middle of the stack at 5000 K, held it at 3200 K for 4.5 ps, cooled it to 1400 K in 9 ps and then to 100 K, and relaxed it. r²SCAN in VASP at 420 eV (PAW, Γ point, dipole correction) then relaxed it for up to 12 steps, towards 0.12 eV/Å. Atoms tagged 0 stayed where the potentials put them, and those tagged 2 moved as one body. A threshold shift is the vacuum step of a blank, which is the same stack with a layer of HfO₂, less this stack's. The learned potential is poor for open 4f shells, so it melted Y in place of Eu, and only the DFT relaxation tells the two apart. There Eu is trivalent, with its 4f electrons held in the core, so their levels are left out of the gap. Our DFT code has no PAW file of Eu, Gd or Yb with 4f in the core, so VASP calculated these cells. The undoped ones are our DFT code's.", "check_against_measurements": "This method missed its check: for six elements, differences between mean shifts were 0.32 V off, where 0.25 was allowed and predicting no change gives 0.44. That supports a large change's direction, and not its size. The other quantities are unchecked. Measured with Al alone, in other stacks: +40 mV for each 10¹⁴/cm² (Suarez-Segovia et al., IEEE Electron Device Letters), and +0.12 V for 0.56 nm of its oxide (Zheng et al., IEEE Transactions on Electron Devices, 2022). No measured shift was compared for Eu.", "limits": "There is no silicon channel, gate metal or fixed charge, and the layer was put at the interface by hand. The potentials have no explicit long-range electrostatics. PET-MAD's energies favour large dipoles more than r²SCAN's do, so it probably exaggerates differences between layers. The slab's free faces can set its gap. The melt's height is fixed by an assumed volume for each oxide, which the added thickness mostly repeats.", "note": "This is one small glass. Its step scatters from glass to glass by 0.6 to 1.2 V, depending on the layer, so only the mean of many is a prediction. A state's shares are of its weight inside VASP's PAW spheres, and another division would give other shares.", "zero_of_the_shifts": "The blank only adds HfO₂ to HfO₂, which should shift nothing, yet its vacuum step lies 0.26 ± 0.05 V from that of the stack with no layer, for an unknown cause. So the zero of these shifts is unsure by about that much, and those from the blank were mostly more negative than the measured ones.", "threshold_shift_of_all_cells_V": {"mean": 0.061, "standard_error": 0.088, "cells": 125, "mean_from_the_stack_with_no_layer": 0.329}, "r2SCAN": {"vacuum_step_hafnia_less_silica_eV": -2.562, "slab_gap_eV": 2.87, "highest_filled_state_shares": {"O": 0.69, "Si": 0.0, "Hf": 0.0, "Al": 0.01, "Eu": 0.3}, "lowest_empty_state_shares": {"O": 0.15, "Si": 0.0, "Hf": 0.85, "Al": 0.0, "Eu": 0.0}, "threshold_shift_V": 1.332, "largest_force_left_eV_per_angstrom": 0.186, "dopants": {"Al": {"effective_coordination_number": 3.97, "oxygen_bond_angstrom": 1.783, "share_of_its_oxygens_on_Si": 0.3, "share_of_its_oxygens_on_Hf": 0.5}, "Eu": {"effective_coordination_number": 3.83, "oxygen_bond_angstrom": 2.195, "share_of_its_oxygens_on_Si": 0.38, "share_of_its_oxygens_on_Hf": 0.25}}, "Si_O_Si_bridges": 43, "oxygens_on_one_Si": 10, "O_O_bonds": 0}, "structure_from_the_learned_potentials": {"cell_angstrom": [10.5, 10.5, 29.0], "elements": "O Si O O Si Si O O O O O Si O Si O Si O O Si O O O O Si Si O Si O Si O Si O O O Si Si O O Si O O O Si O Si O Si Si Si O O O Si Si O O O Si O O O O O O O Si O O O O O O O O O Hf Hf O O O O O O O O Hf O O O O O O O Hf O O O O O O Hf Hf O O O O Hf O Hf Hf O O O Hf Hf O O O O Hf O O O Hf O Hf O O O Hf Hf Hf O Hf O Hf O Hf Hf Hf Hf O O Hf O Al O O O Eu Al O Eu O Al Al O O Al O O O O Al", "tags": "10000011001001100010110110111100101010111001000100110000111000100000101021221112222212211222121221111221111112211112122111212222222222111122111111111111111111111111", "positions_angstrom": [[8.423, 9.353, 9.821], [5.124, 1.172, 6.434], [5.323, 3.706, 8.772], [8.865, 1.651, 6.136], [7.66, 2.62, 6.655], [10.136, 1.412, 7.106], [9.789, 0.375, 14.927], [4.19, 0.365, 10.511], [8.237, 4.099, 6.403], [4.528, 6.225, 8.778], [10.148, 9.332, 11.847], [8.641, 9.618, 8.263], [7.549, 8.554, 5.412], [5.523, 0.618, 11.416], [3.14, 2.928, 12.212], [0.167, 6.698, 8.798], [8.772, 8.165, 7.561], [3.753, 8.69, 9.238], [3.084, 10.102, 9.636], [9.89, 0.076, 7.985], [9.606, 3.38, 10.744], [6.262, 1.752, 10.479], [0.75, 8.021, 8.001], [10.013, 7.739, 11.813], [0.643, 0.019, 11.446], [2.434, 0.303, 8.297], [7.307, 8.66, 10.76], [8.263, 7.632, 11.76], [2.318, 3.717, 11.125], [3.309, 4.585, 10.2], [5.025, 7.752, 8.822], [9.002, 6.321, 5.593], [3.165, 3.837, 17.416], [10.246, 2.674, 8.135], [0.287, 1.39, 14.149], [6.013, 2.256, 8.968], [1.112, 0.676, 12.888], [3.163, 4.462, 7.374], [0.026, 2.467, 9.777], [1.097, 4.478, 11.937], [6.502, 9.793, 11.538], [3.552, 1.296, 6.053], [1.809, 5.321, 7.072], [5.187, 0.986, 12.912], [9.44, 5.14, 6.621], [1.423, 5.681, 8.625], [2.34, 0.419, 6.687], [10.087, 3.91, 12.236], [8.935, 7.883, 5.953], [7.305, 10.165, 7.539], [1.882, 9.845, 10.681], [10.132, 2.713, 13.414], [4.047, 4.688, 8.766], [1.264, 8.144, 6.452], [5.156, 1.198, 8.071], [0.493, 4.634, 6.352], [6.267, 7.822, 9.871], [7.853, 3.74, 16.27], [10.337, 0.986, 10.439], [9.471, 5.82, 8.099], [0.996, 1.225, 6.282], [10.416, 8.448, 5.548], [9.065, 5.053, 12.64], [2.024, 6.709, 6.206], [6.22, 2.295, 5.943], [6.49, 9.203, 6.491], [7.465, 2.416, 8.259], [5.609, 8.139, 7.346], [10.415, 7.071, 10.372], [2.268, 9.375, 6.165], [1.592, 2.769, 9.999], [5.518, 10.246, 5.756], [4.382, 5.062, 23.538], [2.882, 5.121, 19.57], [6.866, 10.311, 21.771], [8.341, 3.312, 23.158], [9.382, 6.845, 19.456], [5.491, 8.544, 19.938], [0.274, 6.826, 18.031], [1.616, 3.308, 21.772], [4.384, 8.56, 23.535], [6.864, 3.313, 21.775], [9.589, 3.32, 21.57], [4.384, 1.561, 23.535], [2.837, 6.916, 17.73], [5.752, 5.062, 22.065], [4.342, 10.314, 21.578], [5.591, 3.244, 18.076], [8.257, 3.724, 17.892], [1.617, 6.808, 21.774], [1.942, 1.556, 23.585], [9.636, 1.564, 23.524], [8.209, 8.611, 19.512], [0.503, 5.059, 22.057], [8.212, 1.387, 19.1], [7.196, 8.563, 23.586], [1.941, 5.056, 23.587], [0.121, 1.507, 19.933], [2.947, 8.624, 19.588], [5.45, 1.509, 19.89], [2.247, 1.816, 17.184], [0.506, 8.558, 22.055], [4.338, 6.814, 21.58], [5.42, 5.083, 19.957], [7.37, 6.627, 14.401], [4.092, 1.723, 16.39], [6.664, 1.335, 17.877], [0.641, 3.245, 17.897], [6.665, 8.52, 18.226], [0.507, 1.558, 22.054], [7.197, 1.561, 23.585], [5.431, 10.2, 17.996], [7.358, 2.202, 16.128], [9.489, 10.319, 19.456], [4.092, 3.39, 19.504], [1.942, 8.56, 23.586], [7.754, 9.94, 17.082], [6.866, 6.811, 21.776], [1.619, 10.309, 21.769], [1.508, 5.143, 17.966], [0.138, 7.231, 13.208], [5.493, 6.822, 18.058], [9.635, 5.064, 23.531], [9.664, 3.25, 19.368], [9.637, 8.56, 23.526], [8.342, 6.81, 23.159], [4.337, 3.317, 21.58], [9.589, 6.812, 21.57], [7.195, 5.061, 23.588], [3.087, 3.307, 23.164], [8.343, 10.31, 23.156], [5.754, 1.561, 22.064], [9.592, 10.312, 21.57], [3.089, 10.308, 23.161], [0.271, 8.63, 19.894], [6.732, 5.162, 18.411], [2.95, 1.789, 19.265], [4.042, 6.888, 19.488], [3.088, 6.808, 23.164], [5.755, 8.562, 22.063], [3.992, 10.444, 19.432], [7.934, 6.792, 17.575], [0.222, 4.998, 19.801], [1.484, 8.635, 18.052], [1.405, 5.891, 15.747], [9.306, 9.721, 16.157], [1.611, 8.396, 15.895], [4.179, 7.121, 15.036], [1.507, 1.76, 15.232], [3.608, 1.918, 13.927], [2.794, 7.037, 15.942], [6.14, 5.683, 12.261], [5.325, 5.631, 14.162], [6.412, 4.635, 16.28], [7.711, 6.113, 12.714], [4.698, 3.436, 16.437], [2.523, 10.387, 17.816], [8.911, 4.786, 15.673], [8.364, 6.506, 15.802], [4.387, 3.764, 14.775], [9.46, 7.942, 15.649], [10.345, 9.91, 17.64], [8.156, 5.285, 19.787], [0.491, 7.304, 14.947]]}, "structure_after_r2SCAN": {"cell_angstrom": [10.5, 10.5, 29.0], "elements": "O Si O O Si Si O O O O O Si O Si O Si O O Si O O O O Si Si O Si O Si O Si O O O Si Si O O Si O O O Si O Si O Si Si Si O O O Si Si O O O Si O O O O O O O Si O O O O O O O O O Hf Hf O O O O O O O O Hf O O O O O O O Hf O O O O O O Hf Hf O O O O Hf O Hf Hf O O O Hf Hf O O O O Hf O O O Hf O Hf O O O Hf Hf Hf O Hf O Hf O Hf Hf Hf Hf O O Hf O Al O O O Eu Al O Eu O Al Al O O Al O O O O Al", "tags": "10000011001001100010110110111100101010111001000100110000111000100000101021221112222212211222121221111221111112211112122111212222222222111122111111111111111111111111", "positions_angstrom": [[8.382, 9.438, 9.822], [5.124, 1.172, 6.434], [5.323, 3.706, 8.772], [8.865, 1.651, 6.136], [7.66, 2.62, 6.655], [10.136, 1.412, 7.106], [9.408, 0.588, 14.598], [4.151, 0.37, 10.536], [8.237, 4.099, 6.403], [4.528, 6.225, 8.778], [10.078, 9.37, 11.793], [8.641, 9.618, 8.263], [7.549, 8.554, 5.412], [5.489, 0.662, 11.423], [3.011, 2.954, 12.123], [0.167, 6.698, 8.798], [8.772, 8.165, 7.561], [3.753, 8.69, 9.238], [3.068, 10.1, 9.631], [9.89, 0.076, 7.985], [9.52, 3.498, 10.593], [6.255, 1.754, 10.476], [0.75, 8.021, 8.001], [9.887, 7.783, 11.722], [0.559, 0.061, 11.379], [2.434, 0.303, 8.297], [7.252, 8.752, 10.731], [8.168, 7.69, 11.668], [2.216, 3.773, 11.046], [3.268, 4.621, 10.181], [5.025, 7.752, 8.822], [9.002, 6.321, 5.593], [2.744, 4.194, 17.083], [10.246, 2.674, 8.135], [0.013, 1.552, 13.94], [6.013, 2.256, 8.968], [0.975, 0.788, 12.81], [3.163, 4.462, 7.374], [-0.043, 2.505, 9.742], [1.0, 4.59, 11.817], [6.45, 9.832, 11.574], [3.552, 1.296, 6.053], [1.809, 5.321, 7.072], [5.158, 1.097, 12.904], [9.44, 5.14, 6.621], [1.423, 5.681, 8.625], [2.34, 0.419, 6.687], [9.952, 4.079, 12.064], [8.935, 7.883, 5.953], [7.305, 10.165, 7.539], [1.827, 9.898, 10.657], [9.936, 2.882, 13.212], [4.047, 4.688, 8.766], [1.264, 8.144, 6.452], [5.156, 1.198, 8.071], [0.493, 4.634, 6.352], [6.244, 7.877, 9.866], [7.369, 4.066, 15.915], [10.227, 1.046, 10.42], [9.471, 5.82, 8.099], [0.996, 1.225, 6.282], [10.416, 8.448, 5.548], [8.907, 5.212, 12.426], [2.024, 6.709, 6.206], [6.22, 2.295, 5.943], [6.49, 9.203, 6.491], [7.465, 2.416, 8.259], [5.609, 8.139, 7.346], [10.356, 7.102, 10.332], [2.268, 9.375, 6.165], [1.522, 2.79, 9.961], [5.518, 10.246, 5.756], [3.821, 5.43, 23.124], [2.381, 5.484, 19.216], [6.305, 10.679, 21.356], [7.78, 3.679, 22.743], [8.874, 7.214, 19.049], [4.971, 8.89, 19.55], [-0.192, 7.182, 17.667], [1.055, 3.676, 21.357], [3.823, 8.928, 23.12], [6.302, 3.68, 21.36], [9.028, 3.688, 21.156], [3.823, 1.929, 23.121], [2.395, 7.274, 17.39], [5.19, 5.43, 21.651], [3.78, 10.681, 21.164], [5.182, 3.656, 17.794], [7.825, 4.118, 17.518], [1.055, 7.176, 21.36], [1.381, 1.924, 23.171], [9.075, 1.931, 23.109], [7.696, 8.965, 19.1], [-0.058, 5.426, 21.642], [7.661, 1.679, 18.598], [6.635, 8.93, 23.172], [1.38, 5.424, 23.172], [-0.429, 1.853, 19.53], [2.434, 8.969, 19.227], [4.934, 1.828, 19.47], [1.821, 2.204, 16.954], [-0.055, 8.925, 21.64], [3.777, 7.181, 21.165], [4.902, 5.466, 19.574], [6.866, 6.806, 13.981], [3.812, 2.036, 16.325], [6.026, 1.649, 17.455], [0.214, 3.587, 17.56], [6.168, 8.854, 17.816], [-0.055, 1.925, 21.639], [6.636, 1.928, 23.17], [4.902, 10.467, 17.619], [6.824, 2.548, 15.78], [8.943, 10.675, 19.042], [3.599, 3.783, 19.122], [1.381, 8.927, 23.171], [7.21, 10.182, 16.611], [6.304, 7.179, 21.361], [1.058, 10.677, 21.354], [1.044, 5.501, 17.609], [0.005, 7.244, 13.085], [5.016, 7.164, 17.671], [9.074, 5.432, 23.116], [9.177, 3.6, 18.962], [9.075, 8.928, 23.112], [7.781, 7.177, 22.744], [3.775, 3.684, 21.166], [9.028, 7.18, 21.155], [6.633, 5.429, 23.174], [2.526, 3.675, 22.75], [7.781, 10.678, 22.741], [5.192, 1.928, 21.649], [9.031, 10.68, 21.155], [2.528, 10.675, 22.747], [-0.256, 8.988, 19.51], [6.252, 5.53, 18.049], [2.453, 2.162, 18.98], [3.563, 7.252, 19.099], [2.527, 7.175, 22.75], [5.193, 8.93, 21.649], [3.474, 10.776, 19.052], [7.462, 7.116, 17.18], [-0.315, 5.353, 19.404], [0.997, 8.98, 17.702], [1.013, 6.143, 15.55], [8.795, 9.964, 15.775], [1.184, 8.67, 15.591], [3.713, 7.326, 14.579], [1.143, 1.957, 15.086], [3.387, 1.84, 13.826], [2.411, 7.335, 15.608], [5.985, 5.61, 11.794], [4.774, 5.757, 13.535], [5.938, 4.98, 15.938], [7.459, 6.135, 12.423], [4.308, 3.8, 16.141], [2.006, 10.752, 17.5], [8.43, 5.091, 15.283], [7.829, 6.794, 15.402], [3.992, 3.902, 14.469], [8.98, 8.189, 15.27], [9.809, 10.178, 17.265], [7.63, 5.69, 19.428], [0.063, 7.514, 14.779]]}, "run_times": ["melt and quench of 2 cells with the learned potential PET-MAD, 64 runs (164 atoms): 3,118 to 6,490 s each on 4 vCPUs (AMD EPYC).", "r²SCAN relaxation in VASP, 128 runs (164 atoms): 824 to 10,440 s each on 16 vCPUs (AMD EPYC, Intel Xeon).", "HSE06 single point in VASP, 4 runs (164 atoms): 1,146 to 2,116 s each on 16 vCPUs (AMD EPYC)."]}